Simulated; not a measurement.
{"formula": "MnFe2B4", "space_group": "Immm", "property": "orbital make-up of the electronic states", "method": {"name": "r²SCAN, with Löwdin's projections of the states", "program": "our DFT code", "known_error": "In our tests on 61 crystals, our DFT code and VASP agreed within 0.05 eV on a centre and 1 point on a share nine times in ten, but another choice of orbitals often changes a share by 10 to 60% of itself, and typically moves a centre by 0.1 eV, or by 0.3 for an early metal's d and 0.7 for a metal's p."}, "notes": ["Our DFT code projects the states on free atoms' orbitals, made orthogonal by Löwdin's method, and our own script averages over energy, so counts and shares are approximate.", "A shell's centre is the mean energy of the middle 80% of its filled states, over all its element's atoms, and its marks are the means around their 10% and 90% points. Its count includes its share of the bonds, so a formally empty shell has one too.", "Energies are from the Fermi level, and states are counted down to −12 eV, or −17 for B 2p. A shell may have gaps between its marks, so its centre is a mean and needn't be a level. Weight in a distant band can pull a mark far out, and the centre too.", "Densities of states are of both spins, and are converged to about 5%, except beside narrow peaks and in dips. Those at the Fermi level are averaged over about 0.1 eV, so beside a steep edge they take in its tail.", "The rest of the states lies in shells that aren't named, such as most elements' outer s, or in no orbital, as between the atoms. Most metals' empty p shells aren't projected on, so their neighbours' counts and shares take in part of that weight.", "The remaining notes are on the crystal's structure and ground state.", "r²SCAN puts the magnetic metals Cr, Fe and Co too low in energy beside many of their compounds, so one that has been made can seem unstable, most of all where that element is among its competing phases.", "r²SCAN can give a metal moments that are too large, or that the real one lacks, and can choose the wrong order."], "caution": "The crystal's structure or ground state is in some doubt; see the notes after the results.", "values": {"filled_shells": {"Mn 3d": {"electrons_per_atom": 5.7, "centre_eV": -3.13, "lower_mark_eV": -6.6, "upper_mark_eV": -0.9}, "Fe 3d": {"electrons_per_atom": 6.7, "centre_eV": -3.1, "lower_mark_eV": -5.9, "upper_mark_eV": -0.8}, "B 2p": {"electrons_per_atom": 2.7, "centre_eV": -5.97, "lower_mark_eV": -10.8, "upper_mark_eV": -2.3}}, "states_at_the_fermi_level_per_eV_per_atom": 0.26, "mean_states_per_eV_per_atom_in_ranges_from_the_fermi_level": {"−1.5 to 0 eV": 0.44, "−0.3 to 0 eV": 0.33, "0 to 0.3 eV": 0.34, "0 to 1.5 eV": 0.41}, "shares_at_the_fermi_level_percent": {"Fe 3d": 59, "Mn 3d": 22, "B 2p": 15, "the rest": 4}, "states_at_the_fermi_level_per_eV_per_atom_of_its_element": {"Mn 3d": 0.4, "Fe 3d": 0.53, "B 2p": 0.067}}, "structure": {"cell": {"a": 2.916, "b": 2.962, "c": 12.841}, "sites": [["Mn", "2a", 0, 0, 0], ["Fe", "4j", 0.5, 0, 0.3146], ["B", "4i", 0, 0, 0.4327], ["B", "4j", 0.5, 0, 0.1422]], "relaxed_in": "r²SCAN", "starting_structure": "a calculated one from the Alexandria database"}, "ground_state": {"method": "r²SCAN", "program": "our DFT code", "energy_above_hull_meV_per_atom": 31, "magnetic_order": "antiferromagnetic"}, "notes_on_the_results": {"notes": ["Within 1.5 eV of the Fermi level the density of states, per eV and atom and averaged over about 0.1 eV, is highest (0.72) at the upper end of that range. Within 1.5 eV of the Fermi level it is lowest (0.26) at the Fermi level.", "The remaining notes are on the crystal's structure and ground state.", "In its magnetic order, a distortion strains the crystal by up to 0.3% and shifts atoms by up to 0.03 Å, which is averaged out in the structure that is given."]}, "run_times": {"this_property": ["Our DFT code, r²SCAN single point with density of states (14 atoms, 864 k-points, 6,348-point k-mesh for the density of states, spin-polarised): 2.4 min on 16 vCPUs (AMD EPYC)."]}}